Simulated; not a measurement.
{"formula": "TaFe4Ni", "space_group": "F-43m", "property": "magnetic ground state among collinear orders", "method": {"name": "r²SCAN", "program": "dft", "known_error": "On metals of V to Ni other than oxides and halides in our tests, it told rightly whether a magnet has a net moment or is an antiferromagnet in 82 of 96, made strong magnets' net moments 14% too large on average, and gave moments to 13 of 22 that have no magnetic order. Its competing phases and elements may have used any of our builds. Put on one zero, their energies agreed within 0.13 meV per atom in nine of ten, but about one magnetic run in fifty ended in another state."}, "notes": ["The moments are spins alone, and a site's is that within a sphere whose radius is about 0.4 of its atom's shortest bond.", "The values with spin–orbit coupling rest on a further run, with no atom moved and the spins started along c. All the others leave it out.", "The polarisation is averaged over about 0.1 eV.", "Moments that are too large can reverse the polarisation's sign, as they do in iron.", "r²SCAN puts the magnetic metals Cr, Fe and Co too low in energy beside many of their compounds, so one that has been made can seem unstable, most of all where that element is among its competing phases.", "In our tests r²SCAN made most magnetic metals' net moments too large, a few by over half. A weak moment can be several times too large, and even a large one may not be real."], "caution": "Some of these results are doubtful; see the notes after them.", "values": {"magnetic_order": "ferrimagnetic", "kind_of_order_is_decided_in_this_method": true, "net_moment_μB_per_formula_unit": 9.04, "magnetisation_T": 1.4, "site_moments_μB": {"Ta": -0.64, "Fe": 2.42, "Ni": 0.69}, "spin_polarisation_at_fermi_level_percent": 0, "with_spin_orbit": {"sizes_of_spin_moments_μB": {"Ta": 0.63, "Fe": 2.45, "Ni": 0.7}, "net_spin_moment_μB_per_formula_unit": 9.16}, "without_it_on_the_same_k_points": {"sizes_of_spin_moments_μB": {"Ta": 0.64, "Fe": 2.45, "Ni": 0.7}, "net_spin_moment_μB_per_formula_unit": 9.16}, "list_of_orders": [{"order": "parallel spins on Fe with Ta opposed", "energy_meV_per_magnetic_atom": 0}, {"order": "spins opposed in none of the Fe–Fe pairs at 2.36 Å and half at 2.38 Å", "energy_meV_per_magnetic_atom": 94}, {"order": "spins opposed in none of the Fe–Fe pairs at 2.36 Å and 2/3 at 2.38 Å", "energy_meV_per_magnetic_atom": 133}, {"order": "spins opposed in half of the Fe–Fe pairs at 2.36 Å and none at 2.38 Å", "energy_meV_per_magnetic_atom": 152}]}, "structure": {"cell": {"a": 6.695}, "sites": [["Ta", "4a", 0, 0, 0], ["Fe", "16e", 0.6255, 0.6255, 0.6255], ["Ni", "4c", 0.25, 0.25, 0.25]], "relaxed_in": "r²SCAN", "starting_structure": "a calculated one from the Alexandria database"}, "ground_state": {"method": "r²SCAN", "program": "dft", "energy_above_hull_meV_per_atom": 130}, "notes_on_the_results": {"notes": ["By their coarse meshes of k-points, the list's energies can be several meV off.", "This is the lowest state found from nine collinear starts. The list's distances and energies, per Fe or Ni atom, are from rougher runs with fewer k-points, on the structure relaxed from parallel spins. With the two compared states relaxed and with the full k-points, the best other state whose large spins aren't parallel lies 92 meV per Fe or Ni atom higher. The list leaves out further states, from +175 up."]}}